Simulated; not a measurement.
{"formula": "LaY2In3Te6", "space_group": "C2/m", "property": "band gap under pressure", "method": {"name": "r²SCAN+rVV10, from cells of slightly less and more volume with the shape and atoms relaxed, at 0 K", "program": "dft", "known_error": "In our tests of r²SCAN on nine mostly stiff crystals without moments, the gap's dE/d ln V was on average 1.0 eV from the measured one and its dE/dP 7 meV per GPa, though a soft crystal's error per GPa can be many times that."}, "notes": ["The slopes leave out spin–orbit coupling, which can change them."], "caution": "The crystal's structure or ground state is in some doubt; see the notes after the results.", "values": {"gap_slope_with_pressure_meV_per_GPa": -207, "gap_slope_with_log_volume_eV": 6.72, "least_direct_gap_slope_with_log_volume_eV": 3.75, "hydrostatic_bulk_modulus_GPa": 32.5}, "structure": {"cell": {"a": 7.71, "b": 13.337, "c": 8.412, "beta": 107.75}, "sites": [["La", "2a", 0, 0, 0], ["Y", "4g", 0, 0.333, 0], ["In", "2d", 0, 0.5, 0.5], ["In", "4h", 0, 0.1638, 0.5], ["Te", "4i", 0.2712, 0, 0.7781], ["Te", "8j", 0.2479, 0.1725, 0.226]], "relaxed_in": "r²SCAN+rVV10", "starting_structure": "a calculated one from the Alexandria database"}, "ground_state": {"method": "r²SCAN+rVV10", "program": "dft", "energy_above_hull_meV_per_atom": 53, "band_gap_eV": 0.18, "band_gap_with_spin_orbit_eV": 0.13, "magnetic_order": "none"}, "notes_on_the_results": {"notes": ["With 1% less and more volume (steps of 0.01 in ln V), and the shape and atoms relaxed, the pressure changes by +0.33 and −0.32 GPa, which is a bulk modulus of 32.5 GPa. Each 1% of volume changes a by 0.34%, b by 0.35% and c by 0.31%, and the angles too.", "The r²SCAN+rVV10 gap changes by −68 meV when squeezed and by +67 meV when stretched, so dE/d ln V is 6.72 eV and dE/dP is −207.0 meV per GPa.", "The least direct gap changes by −38 meV when squeezed and by +37 meV when stretched, so its dE/d ln V is 3.75 eV and its dE/dP is −115.6 meV per GPa.", "The remaining notes are on the crystal's structure and ground state.", "In r²SCAN+rVV10, a gap as narrow as this crystal's is often half the real one, or less."]}, "run_times": {"this_property": ["r²SCAN+rVV10 relaxation in a fixed cell, 7 runs (12 atoms, 100 k-points): from 9 s (1 step) to 27 s (4 steps) on 16 vCPUs (AMD EPYC), summing to 1.9 min.", "r²SCAN+rVV10 single point with band energies, 2 runs (12 atoms, 63 k-points, bands at 119 k-points): 15 to 30 s each on 16 vCPUs (AMD EPYC).", "Together these used 42 vCPU-minutes."]}}